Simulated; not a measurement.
{"property": "energy of a planar fault", "host": "ZnO", "host_structure": "wurtzite", "fault": "extrinsic stacking fault on (0 0 0 1)", "series": ["The extrinsic stacking fault on (0 0 0 1) in wurtzite crystals", "Planar faults in wurtzite ZnO"], "definition": "The energy is the excess over the perfect crystal, for each unit of the fault's area.", "method": "r²SCAN, with plane waves and PAW, in a periodic cell of 38 atoms with no vacuum, and one fault in its 50 Å. The stacking defines the structure, so none was searched for. The atoms and the cell relaxed along the normal, keeping the threefold symmetry. The plane waves faded out smoothly about a cutoff of 540 eV, with Gaussian smearing of 0.01 eV, and energies are taken to zero width. It was relaxed on 8×8×1 k-points, and its energy is on 14×14×1. The DFT code's search for lower electronic states ran on each final structure, and included magnetic ones. HSE06, PBEsol and LDA repeated it as single points on r²SCAN's structures, at 510, 510 and 510 eV. The structures were scaled by 0.999 for PBEsol and 0.986 for LDA, which brings the pure host to that functional's own volume. HSE06 took the coarser mesh, and its energies add r²SCAN's change from that to the finer one. TASK gave band edges alone. There is no spin–orbit coupling, and no vibration or temperature. Neighbours are listed out to 2.40 Å, or to 1.22 times the nearest one's distance if that is more.", "known_errors": "Against measured intrinsic, I2 and single Shockley faults in 20 semiconductors, the median error was 10% (6 mJ/m²) in r²SCAN, 11% in HSE06, 18% in PBEsol and 29% in LDA. r²SCAN missed by a factor of 1.7 to 4.6 in ZnO, where it was low, and in GaN, InN, BeO, ZnS and ZnSe, where it was high. Other stackings' energies weren't checked. Cells half as long again moved 14 faults' energies by 1.2 mJ/m² (0.5%) on average, and at most by 9 (2.5%).", "fault_energy_mJ_per_m2": {"r2SCAN": 103, "HSE06": 123, "PBEsol": 80.4, "LDA": 77.4}, "agreement": "The methods agree on the sign. They span 45.6, or 48% of their mean size.", "band_edges": {"about": "These are one-electron levels of the repeated cell, with no exciton. Each shift is from the perfect crystal's edge, aligned by the atoms' potentials midway between faults, and a narrowing over the gap means that the bands overlap. r²SCAN looked for the edges at the crystal's valleys and along lines of the plane's zone, and the other functionals took its best k-points, which are in the cell's first two reciprocal vectors. A share is a level's within 8 Å of a fault's middle, where 32% of the atoms lie. A level that the fault binds weakly or repels depends on the faults' spacing, and on the field that their steps of potential leave between them. A shift away from the gap comes from the repetition, and a lone fault has none. Against 12 measured falls of an exciton's energy at stacking faults, HSE06's narrowing had a median error of 23% (0.03 eV). It was within 15% for six of seven faults in 4H-SiC and 78% too large for the (4,1) fault, and 31 to 52% too small in GaN, ZnO and GaAs. Other boundaries' levels weren't checked. Cells half as long again moved five narrowings by 0.02 eV (14%) on average, and more than doubled 3C-SiC's, which is polar.", "HSE06": {"perfect_gap_eV": 2.544, "narrowing_eV": 0.108, "last_filled_level": {"shift_eV": 0.06, "share_near_a_fault": 0.45, "k_in_the_plane": [0.0, 0.0]}, "first_empty_level": {"shift_eV": -0.048, "share_near_a_fault": 0.46, "k_in_the_plane": [0.0, 0.0]}}, "r2SCAN": {"perfect_gap_eV": 1.259, "narrowing_eV": 0.09, "last_filled_level": {"shift_eV": 0.051, "share_near_a_fault": 0.43, "k_in_the_plane": [0.0, 0.0]}, "first_empty_level": {"shift_eV": -0.038, "share_near_a_fault": 0.42, "k_in_the_plane": [0.0, 0.0]}}, "TASK": {"perfect_gap_eV": 2.234, "narrowing_eV": 0.129, "last_filled_level": {"shift_eV": 0.069, "share_near_a_fault": 0.45, "k_in_the_plane": [0.0, 0.0]}, "first_empty_level": {"shift_eV": -0.06, "share_near_a_fault": 0.5, "k_in_the_plane": [0.0, 0.0]}}, "agreement_on_the_narrowing": "The methods agree on the sign. They span 0.039, or 36% of their mean size."}, "rise_in_an_electron's_potential_energy_across_the_fault_towards_the_cation_face_eV": {"r2SCAN": -0.25, "HSE06": -0.284, "PBEsol": -0.216, "LDA": -0.219}, "at_the_fault_r2SCAN": {"energy_for_each_cell_of_the_plane_meV": 58.0, "area_of_that_cell_ang2": 9.07, "on_the_coarser_mesh_mJ_per_m2": 103, "expansion_along_the_normal_ang": 0.037, "before_relaxing_mJ_per_m2": 104, "layers_by_cubic_or_hexagonal_stacking": "hhhhhhhhccchhhhhhhh", "nearest_inequivalent_atoms": [{"element": "O", "height_ang": -4.24, "stacking": "hexagonal", "neighbours_ang": "3 Zn at 1.972, 1 Zn at 1.977", "bader_charge_e": -1.29}, {"element": "Zn", "height_ang": -3.6, "stacking": "cubic", "neighbours_ang": "3 O at 1.972, 1 O at 1.982", "bader_charge_e": 1.29}, {"element": "O", "height_ang": -1.62, "stacking": "cubic", "neighbours_ang": "3 Zn at 1.972, 1 Zn at 1.982", "bader_charge_e": -1.28}, {"element": "Zn", "height_ang": -0.99, "stacking": "cubic", "neighbours_ang": "3 O at 1.972, 1 O at 1.982", "bader_charge_e": 1.28}, {"element": "O", "height_ang": 0.99, "stacking": "cubic", "neighbours_ang": "3 Zn at 1.972, 1 Zn at 1.982", "bader_charge_e": -1.28}, {"element": "Zn", "height_ang": 1.62, "stacking": "cubic", "neighbours_ang": "3 O at 1.972, 1 O at 1.982", "bader_charge_e": 1.28}, {"element": "O", "height_ang": 3.61, "stacking": "cubic", "neighbours_ang": "3 Zn at 1.972, 1 Zn at 1.982", "bader_charge_e": -1.29}, {"element": "Zn", "height_ang": 4.24, "stacking": "hexagonal", "neighbours_ang": "3 O at 1.972, 1 O at 1.977", "bader_charge_e": 1.28}]}, "perfect_crystal_r2SCAN": {"space_group": "P6_3mc (186)", "unstrained_cell_to_which_the_indices_refer": {"a_ang": 3.236, "b_ang": 3.236, "c_ang": 5.212, "alpha": 90.0, "beta": 90.0, "gamma": 120.0}, "bulk_modulus_at_fixed_shape_and_sites_GPa": 150, "unstrained_gap_eV": 1.26, "atoms": [{"element": "O", "neighbours_ang": "3 Zn at 1.971, 1 Zn at 1.979", "bader_charge_e": -1.29}, {"element": "Zn", "neighbours_ang": "3 O at 1.971, 1 O at 1.979", "bader_charge_e": 1.29}]}, "structure_r2SCAN": {"space_group": "P3m1 (156)", "cell_ang": [[3.236, 0.0, 0.0], [1.618, 2.802, 0.0], [0.0, 0.0, 49.548]], "atoms_ang": ["Zn 0.000 0.000 -0.017", "O 0.000 0.000 1.960", "Zn 3.236 1.868 2.589", "O 3.236 1.868 4.566", "Zn 0.000 0.000 5.196", "O 0.000 0.000 7.173", "Zn 3.236 1.868 7.802", "O 3.236 1.868 9.780", "Zn 0.000 0.000 10.409", "O 0.000 0.000 12.386", "Zn 3.236 1.868 13.015", "O 3.236 1.868 14.993", "Zn 0.000 0.000 15.622", "O 0.000 0.000 17.599", "Zn 3.236 1.868 18.229", "O 3.236 1.868 20.206", "Zn 0.000 0.000 20.837", "O 0.000 0.000 22.819", "Zn 1.618 0.934 23.451", "O 1.618 0.934 25.433", "Zn 3.236 1.868 26.065", "O 3.236 1.868 28.047", "Zn 0.000 0.000 28.678", "O 0.000 0.000 30.655", "Zn 3.236 1.868 31.284", "O 3.236 1.868 33.261", "Zn 0.000 0.000 33.891", "O 0.000 0.000 35.868", "Zn 3.236 1.868 36.497", "O 3.236 1.868 38.475", "Zn 0.000 0.000 39.104", "O 0.000 0.000 41.081", "Zn 3.236 1.868 41.710", "O 3.236 1.868 43.688", "Zn 0.000 0.000 44.317", "O 0.000 0.000 46.294", "Zn 3.236 1.868 46.924", "O 3.236 1.868 48.901"]}, "run_times": ["r²SCAN relaxation of the perfect crystal, in the DFT code (4 atoms): 13 s on 8 vCPUs (AMD EPYC).", "r²SCAN relaxation of a fault, with single points of it and of the perfect crystal, in the DFT code (38 atoms): 192 s on 16 vCPUs (Intel Xeon 6975P-C).", "HSE06 single points on r²SCAN's structures, in the DFT code (40 atoms): 1,345 s on 16 vCPUs (Intel Xeon 6975P-C).", "PBEsol search for the perfect crystal's volume, in the DFT code (4 atoms): 4 s on 8 vCPUs (AMD EPYC).", "PBEsol single points on r²SCAN's structures, in the DFT code (38 atoms): 117 s on 16 vCPUs (Intel Xeon 6975P-C).", "LDA search for the perfect crystal's volume, in the DFT code (4 atoms): 6 s on 8 vCPUs (AMD EPYC).", "LDA single points on r²SCAN's structures, in the DFT code (38 atoms): 121 s on 16 vCPUs (Intel Xeon 6975P-C).", "TASK single points on r²SCAN's structures, in the DFT code (38 atoms): 126 s on 16 vCPUs (Intel Xeon 6975P-C)."]}